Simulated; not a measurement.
{"formula": "Hf6NbRh5", "space_group": "Immm", "property": "Bader charges", "method": {"name": "r²SCAN, with Bader's analysis of the density", "program": "our DFT code", "known_error": "In our tests on over 100 crystals, our DFT code's and VASP's mean charges of an element differed by 0.01 e in the median, and by about 0.3 e at most, in perchlorates, where our DFT code's match a calculation with all the electrons."}, "notes": ["Sites are numbered by element in the order of the structure's list, and are given only where an element's atoms differ by 0.05 e or more.", "A Bader charge is not an oxidation state: in a salt it's usually smaller, and in an alloy it also counts how the atoms share the space.", "Our own script averages the atoms' charges, and gives any maximum of the density on a bond between two like atoms of a non-metal or metalloid to those atoms.", "Electrons between the atoms, as in an electride, count as an atom's unless the density has a maximum there.", "The values leave out spin–orbit coupling."], "structure": {"cell": {"a": 4.578, "b": 6.665, "c": 13.72}, "sites": [["Hf", "4g", 0, 0.2507, 0], ["Hf", "8l", 0, 0.2497, 0.3327], ["Nb", "2b", 0, 0.5, 0.5], ["Rh", "2c", 0.5, 0.5, 0], ["Rh", "4i", 0, 0, 0.1697], ["Rh", "4j", 0.5, 0, 0.3322]], "relaxed_in": "r²SCAN", "starting_structure": "a calculated one from the Alexandria database"}, "values": {"mean_charges_e": {"Hf": 1.45, "Nb": -0.53, "Rh": -1.63}, "charges_of_unlike_sites_e": {"Hf1": 1.37, "Hf2": 1.48, "Rh1": -1.66, "Rh2": -1.67, "Rh3": -1.57}, "mean_basin_volumes_Å3": {"Hf": 13.8, "Nb": 19.2, "Rh": 21.4}}, "ground_state": {"method": "r²SCAN", "program": "our DFT code", "energy_above_hull_meV_per_atom": 30, "magnetic_order": "none"}, "run_times": {"this_property": ["Our DFT code, r²SCAN single point with Bader charges (12 atoms, 432 k-points): 21 s on 16 vCPUs (AMD EPYC)."]}}